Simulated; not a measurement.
{"formula": "Zn2PN3", "space_group": "Cmc2_1", "property": "an insulator's quasiparticle gap, as photoemission measures it", "method": {"name": "G₀W₀, starting from the crystal as relaxed in r²SCAN", "program": "dft", "settings": {"start": "r²SCAN"}, "as_run": ["G₀W₀ from r²SCAN, by the DFT code, on the structure that r²SCAN relaxed in the DFT code, with the screening's full dependence on frequency and without spin–orbit coupling or phonons. G₀W₀'s gap includes the effect of the self-energy's off-diagonal terms."], "by_quantity": ["band gap, least direct gap: G₀W₀ from r²SCAN"], "in_general": "One step of many-body perturbation theory corrects a starting functional's band edges for screened exchange and correlation. Excitons, phonons and spin–orbit coupling, which usually lower absorption edges, are left out. Started from r²SCAN it averaged 0.1 eV above 24 simple solids' measured gaps, and started from HSE06 0.3, scattering by 0.2. Those tests extrapolated the basis, where this calculation takes the DFT code's correction for it, and their errors needn't hold where compact d or f levels form a band edge. None of these tests had the self-energy's off-diagonal terms. The DFT code calculates the quasiparticle levels. Our own scripts extrapolate them in k-points, apply the DFT code's correction for the incomplete basis and the effect of its off-diagonal terms, interpolate the corrections onto the crystal's denser bands, and for heavy atoms may estimate spin–orbit coupling from its effect in r²SCAN."}, "caution": "Some of these results are doubtful; see the notes after them.", "structure": {"cell": {"a": 9.329, "b": 5.448, "c": 4.931}, "sites": [["Zn", "8b", 0.165, 0.1593, 0], ["P", "4a", 0, 0.3401, 0.4871], ["N", "4a", 0, 0.3811, 0.8335], ["N", "8b", 0.1445, 0.1958, 0.4043]], "relaxed_in": "r²SCAN", "starting_structure": "a calculated one from the Materials Project"}, "values": {"band_gap_by_G₀W₀_from_r²SCAN_in_eV": 4.56, "least_direct_gap_by_G₀W₀_from_r²SCAN_in_eV": 5.4, "excess_of_the_least_direct_gap_over_the_band_gap_by_G₀W₀_from_r²SCAN_in_eV": 0.84}, "notes_on_the_results": {"notes": ["G₀W₀ from r²SCAN, by the DFT code, on the structure that r²SCAN relaxed in the DFT code, with the screening's full dependence on frequency and without spin–orbit coupling or phonons. G₀W₀'s gap includes the effect of the self-energy's off-diagonal terms.", "Band gap by G₀W₀: 4.56 eV, indirect, from a point near k = (1, 0.32, 0) to Γ. The least direct gap is 5.40 eV, at Γ. Here k is in the reciprocal axes of the conventional cell.", "In r²SCAN, G₀W₀'s two edge states lie 3.12 eV apart. With bare exact exchange in place of r²SCAN's exchange and correlation they would lie 11.9 eV apart, so screening and the bands' mixing together take back 7.4 eV. The quasiparticles' weights Z are 0.79 at the top and 0.83 at the bottom.", "Convergence: 64 k-points, with the screening and the empty bands cut off at 100 eV, give an unconverged 4.35 eV between the two states that form the edges once the basis is corrected, but before the bands mix. Extrapolating the mesh, from 32 and 64 points, changes that by −0.01 eV. The DFT code's own correction for the incomplete basis, taken from two further runs on that finer mesh, one without it and one with it and with the program's own choice of bands and screening cutoff, changes it by +0.29 eV. The self-energy's off-diagonal terms, which let the bands mix, are from one more run on that mesh, and change the gap by −0.06 eV. An edge lies between the mesh's points, where the correction is interpolated. The numerical error is about ±0.25 eV, mostly from the basis. That error's share from the basis isn't measured for this crystal, but is taken as 40% of the correction, and at least 0.25 eV. That of the mixing isn't estimated, and is left out.", "Where r²SCAN mixes Zn's filled 3d levels into the valence top, the off-diagonal terms can undo part of that and raise the top, though no second code has checked by how much. The weights Z, the gaps between the same states and any remark on the bands' order are for the states before they mix. The compact d levels of Zn converge very slowly with the basis in GW, so where they form a band edge, the gap rests on the DFT code's correction for that basis, and may be off by a few tenths of an eV. But its accuracy isn't established for Zn, where the error may be larger. Spin–orbit coupling changes r²SCAN's gap by under 0.02 eV.", "The self-energy's off-diagonal terms, which G₀W₀ usually leaves out, are included here. They change its band gap by −0.06 eV, and that figure may be off by an amount that isn't measured for this crystal."], "on_the_method": {"caveats": ["Where r²SCAN mixes Zn's filled 3d levels into the valence top, the off-diagonal terms can undo part of that and raise the top, though no second code has checked by how much. The weights Z, the gaps between the same states and any remark on the bands' order are for the states before they mix. The compact d levels of Zn converge very slowly with the basis in GW, so where they form a band edge, the gap rests on the DFT code's correction for that basis, and may be off by a few tenths of an eV. But its accuracy isn't established for Zn, where the error may be larger.", "The self-energy's off-diagonal terms, which G₀W₀ usually leaves out, are included here. They change its band gap by −0.06 eV, and that figure may be off by an amount that isn't measured for this crystal.", "An edge lies between the mesh's points, where the correction is interpolated. The numerical error is about ±0.25 eV, mostly from the basis. That error's share from the basis isn't measured for this crystal, but is taken as 40% of the correction, and at least 0.25 eV. That of the mixing isn't estimated, and is left out."], "uncertainty_of_the_calculation": {"band gap": "0.25 eV"}}}, "run_times": {"this_calculation": ["G₀W₀@r²SCAN quasiparticle energies with their ground state, 2 runs (12 atoms, 329 bands, 100 eV screening cutoff): 14 s (32 k-points) and 28 s (64 k-points) on 4 vCPUs (AMD EPYC).", "G₀W₀@r²SCAN quasiparticle energies without the basis correction, with their ground state (12 atoms, 64 k-points, 329 bands, 100 eV screening cutoff): 63 s on 4 vCPUs (Intel Xeon).", "G₀W₀@r²SCAN quasiparticle energies with the basis correction, with their ground state (12 atoms, 64 k-points, 226 bands, 100 eV screening cutoff): 68 s on 4 vCPUs (Intel Xeon).", "G₀W₀@r²SCAN quasiparticle energies with the basis correction and off-diagonal terms, with their ground state (12 atoms, 64 k-points, 226 bands, 100 eV screening cutoff): 4.6 min on 4 vCPUs (Intel Xeon).", "r²SCAN single point with band energies, 2 runs (12 atoms, 72 k-points): 5 s (bands at 1 k-point) and 7 s (bands at 13 k-points) on 4 vCPUs.", "r²SCAN+SOC single point with band energies (12 atoms, 72 k-points, with a search for the band edges over many further k-points): 12 s on 16 vCPUs (Intel Xeon).", "Together these used 34 vCPU-minutes."]}}